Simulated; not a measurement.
{"material": "amorphous SiO₂/largely crystalline HfO₂ with an oxide layer of 75% Gd and 25% Ra", "family": "dipole layers between amorphous silica and largely crystalline hafnia", "design": {"dopant": "Gd", "codopant": "Ra", "share": 25}, "added_cations_1e14_per_cm2": {"Gd": 5.44, "Ra": 1.81}, "method": "Learned potentials made this structure. NEP89 quenched the two films, and PET-MAD relaxed them, and then, with every mass set to 25 u, melted the middle of the stack at 5000 K, held it at 3200 K for 4.5 ps, cooled it to 1400 K in 9 ps and then to 100 K, and relaxed it. r²SCAN in VASP at 420 eV (PAW, Γ point, dipole correction) then relaxed it for up to 12 steps, towards 0.12 eV/Å. Atoms tagged 0 stayed where the potentials put them, and those tagged 2 moved as one body. A threshold shift is the vacuum step of a blank, which is the same stack with a layer of HfO₂, less this stack's. The learned potential is poor for open 4f shells, so it melted Y in place of Gd, and only the DFT relaxation tells the two apart. There Gd is trivalent, with its 4f electrons held in the core, so their levels are left out of the gap. Our DFT code has no PAW file of Eu, Gd or Yb with 4f in the core, so VASP calculated these cells. The undoped ones are our DFT code's.", "check_against_measurements": "This method missed its check: for six elements, differences between mean shifts were 0.32 V off, where 0.25 was allowed and predicting no change gives 0.44. That supports a large change's direction, and not its size. The other quantities are unchecked. Measured with Gd alone, in other stacks: about −0.35 V from a cap of unknown dose, though +0.11 V without the gate's silicon overlayer (Caraveo-Frescas et al., Applied Physics Letters, 2012). No measured shift was compared for Ra.", "limits": "There is no silicon channel, gate metal or fixed charge, and the layer was put at the interface by hand. The potentials have no explicit long-range electrostatics. PET-MAD's energies favour large dipoles more than r²SCAN's do, so it probably exaggerates differences between layers. The slab's free faces can set its gap. The melt's height is fixed by an assumed volume for each oxide, which the added thickness mostly repeats.", "note": "This is one small glass. Its step scatters from glass to glass by 0.6 to 1.2 V, depending on the layer, so only the mean of many is a prediction. A state's shares are of its weight inside VASP's PAW spheres, and another division would give other shares.", "zero_of_the_shifts": "The blank only adds HfO₂ to HfO₂, which should shift nothing, yet its vacuum step lies 0.26 ± 0.05 V from that of the stack with no layer, for an unknown cause. So the zero of these shifts is unsure by about that much, and those from the blank were mostly more negative than the measured ones.", "threshold_shift_of_all_cells_V": {"mean": -0.665, "standard_error": 0.073, "cells": 128, "mean_from_the_stack_with_no_layer": -0.4}, "r2SCAN": {"vacuum_step_hafnia_less_silica_eV": -0.009, "slab_gap_eV": 3.968, "highest_filled_state_shares": {"Si": 0.0, "O": 0.92, "Hf": 0.07, "Gd": 0.01, "Ra": 0.01}, "lowest_empty_state_shares": {"Si": 0.13, "O": 0.32, "Hf": 0.01, "Gd": 0.53, "Ra": 0.01}, "threshold_shift_V": -1.364, "largest_force_left_eV_per_angstrom": 0.234, "dopants": {"Gd": {"effective_coordination_number": 4.91, "oxygen_bond_angstrom": 2.263, "share_of_its_oxygens_on_Si": 0.5, "share_of_its_oxygens_on_Hf": 0.4}, "Ra": {"effective_coordination_number": 6.2, "oxygen_bond_angstrom": 2.856, "share_of_its_oxygens_on_Si": 0.43, "share_of_its_oxygens_on_Hf": 0.71}}, "Si_O_Si_bridges": 41, "oxygens_on_one_Si": 15, "O_O_bonds": 0}, "structure_from_the_learned_potentials": {"cell_angstrom": [10.5, 10.5, 30.0], "elements": "Si Si Si O Si O Si O O O O Si Si Si Si O O Si O Si Si O O Si O Si O O Si O O Si O Si O Si Si O Si Si Si O O O O O O O O Si O O O O Si O O O O O O O O O O O O O O O O O O Hf Hf O O O O O O O O O Hf O O O O O O O O Hf O O O Hf O Hf O O Hf O Hf Hf Hf O O O Hf O O Hf Hf O O Hf O O Hf Hf O O O Hf Hf O O Hf Hf O Hf O O O O Hf Hf O O Hf O O O O O O Gd O Gd Ra O Gd Gd Ra Gd O O O O O Gd", "tags": "1011110001110111010111011010011010000100011100000101010010010000010101112111121121112221222121112212112211222222221122221121211112112121121212211111111111111111111", "positions_angstrom": [[4.523, 7.087, 10.874], [4.583, 10.281, 6.412], [5.946, 4.904, 12.361], [8.807, 9.923, 12.248], [0.124, 6.92, 16.262], [7.436, 5.514, 12.364], [7.96, 3.932, 8.798], [3.571, 0.845, 5.655], [2.392, 4.998, 7.917], [6.427, 1.893, 14.794], [5.856, 6.827, 9.955], [8.705, 5.216, 11.39], [2.43, 1.911, 6.172], [2.168, 1.455, 11.616], [4.97, 2.556, 10.839], [2.847, 0.902, 10.158], [4.439, 0.126, 8.015], [6.474, 3.509, 15.073], [9.932, 1.533, 7.671], [10.379, 3.168, 12.7], [9.9, 10.249, 11.083], [2.91, 7.831, 13.256], [4.771, 2.489, 9.193], [7.932, 7.142, 17.554], [3.656, 2.583, 11.795], [3.667, 1.329, 8.817], [3.218, 6.615, 10.024], [2.744, 3.464, 5.743], [8.448, 7.494, 6.969], [0.859, 7.51, 17.649], [4.882, 8.567, 11.421], [3.612, 7.319, 6.7], [7.061, 8.509, 17.516], [7.721, 10.218, 6.231], [0.664, 5.128, 6.051], [2.115, 6.365, 8.748], [6.062, 6.389, 8.438], [9.103, 2.2, 12.704], [2.249, 4.91, 6.292], [8.604, 1.15, 8.524], [9.87, 1.815, 6.067], [5.817, 1.27, 11.39], [8.914, 6.635, 10.627], [8.345, 4.027, 10.352], [9.361, 3.34, 5.73], [0.924, 1.578, 5.602], [7.606, 2.42, 8.34], [9.434, 7.773, 8.247], [8.337, 8.736, 5.929], [9.98, 7.426, 9.705], [4.711, 6.505, 7.578], [0.772, 0.36, 11.574], [7.852, 10.403, 7.844], [6.346, 9.97, 13.364], [9.651, 4.77, 6.473], [9.295, 4.494, 8.046], [0.72, 6.416, 9.512], [6.132, 10.405, 5.886], [3.072, 6.178, 5.643], [8.018, 3.903, 15.283], [4.128, 8.732, 6.113], [7.008, 7.414, 7.663], [8.808, 6.131, 6.139], [6.715, 4.896, 8.428], [2.352, 7.602, 7.709], [5.538, 3.85, 16.331], [8.712, 0.802, 5.488], [10.313, 8.833, 10.382], [2.51, 1.845, 7.799], [8.937, 0.627, 10.024], [4.819, 6.102, 12.206], [10.0, 4.721, 12.196], [8.632, 1.712, 24.439], [3.865, 6.951, 20.249], [9.102, 10.368, 20.25], [6.935, 5.88, 17.593], [4.382, 10.124, 18.614], [8.602, 3.463, 22.484], [2.972, 5.543, 16.534], [0.138, 5.161, 18.592], [0.947, 8.698, 24.512], [4.55, 8.866, 20.851], [9.332, 2.843, 18.002], [2.257, 5.771, 19.805], [4.756, 5.2, 22.969], [8.636, 8.704, 24.448], [8.599, 10.452, 22.492], [4.592, 5.131, 20.88], [5.876, 3.454, 22.672], [3.386, 1.705, 24.451], [8.605, 6.962, 22.483], [4.108, 1.738, 20.643], [0.632, 6.957, 22.683], [3.245, 3.604, 20.368], [3.851, 3.94, 18.503], [9.963, 5.503, 20.889], [3.388, 8.696, 24.439], [7.346, 6.954, 24.065], [2.24, 8.349, 19.842], [10.012, 5.208, 22.97], [9.607, 1.378, 15.715], [7.836, 4.334, 19.943], [7.34, 3.458, 24.065], [3.353, 6.934, 22.491], [7.908, 6.188, 20.53], [3.201, 10.407, 20.256], [10.012, 8.703, 22.982], [3.346, 10.457, 22.494], [3.347, 3.445, 22.485], [3.386, 5.191, 24.445], [10.013, 1.706, 22.977], [0.945, 1.706, 24.507], [0.943, 5.206, 24.503], [7.344, 10.456, 24.073], [5.979, 8.966, 19.105], [9.574, 10.431, 18.381], [0.624, 3.456, 22.686], [2.097, 10.452, 24.082], [6.197, 8.701, 24.496], [0.625, 10.453, 22.699], [9.862, 3.628, 19.787], [4.958, 5.776, 16.941], [6.191, 5.205, 24.494], [0.356, 5.293, 16.1], [8.633, 5.212, 24.436], [1.879, 4.473, 17.804], [9.846, 3.446, 15.984], [5.224, 6.689, 15.303], [7.15, 10.362, 19.861], [2.096, 6.948, 24.076], [0.528, 6.989, 19.646], [0.787, 7.627, 14.995], [4.755, 1.705, 22.975], [10.03, 8.633, 20.807], [6.193, 1.711, 24.498], [1.854, 0.295, 18.821], [6.279, 7.211, 20.08], [4.764, 8.7, 22.972], [0.43, 0.92, 17.371], [5.871, 10.455, 22.688], [9.766, 1.713, 20.761], [2.096, 3.452, 24.074], [5.878, 6.95, 22.674], [1.437, 3.217, 19.703], [8.821, 7.105, 18.99], [4.348, 7.352, 18.288], [1.372, 10.144, 16.214], [3.913, 9.81, 14.924], [8.28, 0.815, 14.061], [2.665, 0.715, 12.996], [2.66, 8.976, 17.544], [6.452, 2.558, 18.613], [0.38, 3.411, 14.214], [4.905, 8.182, 13.851], [1.844, 9.439, 14.104], [2.263, 5.446, 13.921], [4.72, 0.973, 13.668], [1.171, 2.782, 11.772], [5.764, 3.939, 11.094], [9.022, 7.155, 16.364], [5.689, 4.126, 13.745], [1.23, 2.821, 16.879], [6.717, 9.845, 11.278]]}, "structure_after_r2SCAN": {"cell_angstrom": [10.5, 10.5, 30.0], "elements": "Si Si Si O Si O Si O O O O Si Si Si Si O O Si O Si Si O O Si O Si O O Si O O Si O Si O Si Si O Si Si Si O O O O O O O O Si O O O O Si O O O O O O O O O O O O O O O O O O Hf Hf O O O O O O O O O Hf O O O O O O O O Hf O O O Hf O Hf O O Hf O Hf Hf Hf O O O Hf O O Hf Hf O O Hf O O Hf Hf O O O Hf Hf O O Hf Hf O Hf O O O O Hf Hf O O Hf O O O O O O Gd O Gd Ra O Gd Gd Ra Gd O O O O O Gd", "tags": "1011110001110111010111011010011010000100011100000101010010010000010101112111121121112221222121112212112211222222221122221121211112112121121212211111111111111111111", "positions_angstrom": [[4.502, 7.15, 10.852], [4.583, 10.281, 6.412], [5.855, 4.979, 12.34], [8.704, 9.944, 12.219], [-0.032, 7.171, 16.009], [7.347, 5.583, 12.333], [7.96, 3.932, 8.798], [3.571, 0.845, 5.655], [2.392, 4.998, 7.917], [6.473, 1.994, 14.909], [5.822, 6.807, 9.947], [8.618, 5.257, 11.381], [2.43, 1.911, 6.172], [2.143, 1.641, 11.538], [4.809, 2.726, 10.834], [2.803, 0.912, 10.144], [4.439, 0.126, 8.015], [6.445, 3.639, 15.022], [9.932, 1.533, 7.671], [10.253, 3.2, 12.651], [9.868, 10.246, 11.122], [2.858, 8.052, 13.044], [4.771, 2.489, 9.193], [7.783, 7.423, 17.303], [3.353, 2.932, 11.486], [3.667, 1.329, 8.817], [3.202, 6.648, 10.008], [2.744, 3.464, 5.743], [8.448, 7.494, 6.969], [0.712, 7.766, 17.383], [4.906, 8.645, 11.32], [3.612, 7.319, 6.7], [6.922, 8.804, 17.238], [7.721, 10.218, 6.231], [0.664, 5.128, 6.051], [2.115, 6.365, 8.748], [6.062, 6.389, 8.438], [8.952, 2.259, 12.701], [2.249, 4.91, 6.292], [8.604, 1.15, 8.524], [9.87, 1.815, 6.067], [5.55, 1.473, 11.577], [8.87, 6.644, 10.584], [8.294, 4.037, 10.359], [9.361, 3.34, 5.73], [0.924, 1.578, 5.602], [7.606, 2.42, 8.34], [9.434, 7.773, 8.247], [8.337, 8.736, 5.929], [9.966, 7.435, 9.711], [4.711, 6.505, 7.578], [0.75, 0.286, 11.727], [7.852, 10.403, 7.844], [6.221, 10.092, 13.407], [9.651, 4.77, 6.473], [9.295, 4.494, 8.046], [0.715, 6.434, 9.51], [6.132, 10.405, 5.886], [3.072, 6.178, 5.643], [7.954, 4.162, 15.118], [4.128, 8.732, 6.113], [7.008, 7.414, 7.663], [8.808, 6.131, 6.139], [6.715, 4.896, 8.428], [2.352, 7.602, 7.709], [5.481, 3.984, 16.257], [8.712, 0.802, 5.488], [10.282, 8.844, 10.394], [2.51, 1.845, 7.799], [8.966, 0.664, 10.024], [4.749, 6.197, 12.213], [9.908, 4.779, 12.196], [8.433, 2.009, 24.182], [3.662, 7.246, 20.007], [8.973, 10.644, 20.019], [6.774, 6.179, 17.4], [4.3, 10.394, 18.366], [8.403, 3.76, 22.228], [2.819, 5.86, 16.352], [-0.066, 5.434, 18.341], [0.749, 8.995, 24.256], [4.408, 9.138, 20.596], [9.217, 3.077, 17.817], [2.066, 6.101, 19.499], [4.558, 5.497, 22.712], [8.437, 9.001, 24.192], [8.4, 10.748, 22.236], [4.373, 5.437, 20.646], [5.678, 3.75, 22.416], [3.188, 2.002, 24.194], [8.406, 7.259, 22.226], [3.992, 2.02, 20.413], [0.433, 7.253, 22.426], [3.117, 3.855, 20.128], [3.714, 4.283, 18.276], [9.815, 5.82, 20.639], [3.189, 8.992, 24.182], [7.147, 7.25, 23.808], [2.087, 8.66, 19.614], [9.813, 5.505, 22.713], [9.531, 1.629, 15.624], [7.714, 4.615, 19.701], [7.142, 3.755, 23.808], [3.154, 7.231, 22.234], [7.789, 6.465, 20.264], [3.09, 10.66, 19.987], [9.813, 9.0, 22.725], [3.148, 10.754, 22.237], [3.149, 3.741, 22.228], [3.187, 5.488, 24.188], [9.814, 2.003, 22.72], [0.747, 2.003, 24.25], [0.744, 5.503, 24.246], [7.145, 10.752, 23.816], [5.854, 9.195, 18.86], [9.557, 10.636, 18.196], [0.426, 3.753, 22.43], [1.898, 10.748, 23.825], [5.998, 8.998, 24.24], [0.427, 10.75, 22.442], [9.698, 3.915, 19.56], [4.805, 5.863, 16.839], [5.992, 5.501, 24.237], [0.207, 5.544, 15.862], [8.434, 5.509, 24.179], [1.718, 4.812, 17.618], [9.755, 3.682, 15.848], [5.094, 6.62, 15.115], [7.046, 10.591, 19.584], [1.897, 7.244, 23.819], [0.356, 7.302, 19.373], [0.606, 7.871, 14.724], [4.557, 2.002, 22.718], [9.857, 8.905, 20.576], [5.995, 2.008, 24.241], [1.814, 0.591, 18.545], [6.187, 7.508, 19.867], [4.565, 8.996, 22.715], [0.371, 1.176, 17.183], [5.673, 10.752, 22.431], [9.597, 1.998, 20.529], [1.897, 3.749, 23.817], [5.679, 7.247, 22.417], [1.292, 3.552, 19.523], [8.692, 7.406, 18.724], [4.252, 7.586, 18.086], [1.231, 10.425, 15.947], [3.756, 9.846, 15.016], [8.246, 0.822, 14.114], [2.732, 1.014, 12.938], [2.631, 9.23, 17.175], [6.319, 2.679, 18.524], [0.364, 3.453, 14.117], [4.826, 8.259, 13.825], [1.666, 9.64, 13.799], [2.108, 5.62, 13.722], [4.662, 1.075, 13.935], [0.912, 2.747, 11.594], [5.648, 4.086, 11.02], [8.86, 7.431, 16.092], [5.607, 4.073, 13.65], [1.124, 3.107, 16.753], [6.584, 10.087, 11.304]]}, "run_times": ["melt and quench of 2 cells with the learned potential PET-MAD, 64 runs (163 atoms): 2,218 to 5,334 s each on 4 vCPUs (AMD EPYC, Intel Xeon).", "r²SCAN relaxation in VASP, 128 runs (163 atoms): 1,166 to 4,806 s each on 16 vCPUs (AMD EPYC, Intel Xeon).", "HSE06 single point in VASP, 4 runs (163 atoms): 1,309 to 2,585 s each on 16 vCPUs (AMD EPYC, Intel Xeon)."]}